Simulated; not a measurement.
{"formula": "CrSbS3", "space_group": "P2_1/m", "property": "electric field gradients and quadrupole couplings", "method": {"name": "r²SCAN+rVV10", "program": "dft", "known_error": "In our tests on 74 crystals, none a known magnet or with a U, 83 quadrupole couplings lay typically 10% from the measured ones, but small ones can be far off, and in four salts with nearly degenerate d orbitals Fe's Mössbauer splittings were mostly 1.6 to 3 times too large."}, "notes": ["The gradients are for atoms at rest. Vzz is the tensor's principal value of largest size. A coupling is the size of eQVzz/h, for the isotope's tabulated quadrupole moment Q (Stone, IAEA, INDC(NDS)-0833, 2021). A site's number counts its element's sites in the structure's order.", "Spin–orbit coupling is left out, which can move the gradients at and beside Sb. In our tests it moved some heavy elements' by next to nothing, and Bi's in Bi₂Se₃ by over half.", "The gradients are those of the magnetic state, whose order, uneven filling of the orbitals or slight distortion can give a site a gradient or an asymmetry that the structure's symmetry forbids. Where it makes a site's atoms differ, the largest is given. An NQR line leaves out the hyperfine field of that order, which would split it.", "The remaining notes are on the crystal's structure and ground state.", "Without a U, the gap in r²SCAN+rVV10 of a compound with moments on an open d shell can be several times too narrow.", "r²SCAN+rVV10 can choose the wrong magnetic order, or give one to a crystal that really has none."], "caution": "The crystal's structure or ground state is in some doubt; see the notes after the results.", "values": {"sites": {"Cr": {"Vzz_1e21_V_per_m2": 1.05, "asymmetry": 0.55, "isotope": "53Cr", "quadrupole_coupling_size_MHz": 3.81, "highest_NQR_line_MHz": 2.0}, "Sb": {"Vzz_1e21_V_per_m2": -13.8, "asymmetry": 0.34, "Vzz_axis": "at 44° to its shortest bond (to S)", "isotope": "121Sb", "quadrupole_coupling_size_MHz": 182, "highest_NQR_line_MHz": 53.4}, "S1": {"Vzz_1e21_V_per_m2": 9.4, "asymmetry": 0.43, "isotope": "33S", "quadrupole_coupling_size_MHz": 15.8, "highest_NQR_line_MHz": 8.13}, "S2": {"Vzz_1e21_V_per_m2": -9.18, "asymmetry": 0.12, "isotope": "33S", "quadrupole_coupling_size_MHz": 15.4, "highest_NQR_line_MHz": 7.72}, "S3": {"Vzz_1e21_V_per_m2": 1.71, "asymmetry": 0.31, "isotope": "33S", "quadrupole_coupling_size_MHz": 2.87, "highest_NQR_line_MHz": 1.46}}}, "structure": {"cell": {"a": 6.513, "b": 3.62, "c": 9.01, "beta": 90.33}, "sites": [["Cr", "2e", 0.0708, 0.25, 0.1685], ["Sb", "2e", 0.4192, 0.25, 0.8013], ["S", "2e", 0.0751, 0.25, 0.6796], ["S", "2e", 0.3872, 0.25, 0.3366], ["S", "2e", 0.8008, 0.25, 0.9858]], "relaxed_in": "r²SCAN+rVV10", "starting_structure": "a calculated one from the Alexandria database"}, "ground_state": {"method": "r²SCAN+rVV10", "program": "dft", "energy_above_hull_meV_per_atom": 83, "magnetic_order": "ferromagnetic", "kind_of_order_is_decided_in_this_method": false}, "notes_on_the_results": {"notes": ["By Löwdin's projections, Sb's p orbital along the axis of Vzz holds 0.88 electrons, and the two across it 0.76 each on average. These counts move charge from anions to cations, so they compare only between sites with like neighbours, and to about 0.03 electron. In our tests an imbalance of under 0.2 electron followed the gradient poorly.", "The remaining notes are on the crystal's structure and ground state.", "The crystal lies 83 meV per atom above another structure of this formula, one from the Materials Project in space group Pnma.", "The magnetic order is undecided, since the lowest states are too close to rank with confidence.", "The gap depends on the order: in r²SCAN+rVV10 and on the same k-points, another state, with opposed spins and no net moment, has a gap that is 0.20 eV wider."]}, "run_times": {"this_property": ["r²SCAN+rVV10 single point with electric field gradients (10 atoms, 160 k-points, spin-polarised): 16 s on 16 vCPUs (AMD EPYC).", "r²SCAN+rVV10 single point (10 atoms, 160 k-points, spin-polarised): 22 s on 16 vCPUs (Intel Xeon).", "Together these used 10 vCPU-minutes."]}}